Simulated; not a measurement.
{"title": "GeH₃CH₃(g) → GeH₂CH₃* + H*, at neighbouring atoms of two dimers in one row (bare Si and bare Si) on otherwise H-covered Si(001)-2×1", "sort": "dissociative adsorption", "process": "epitaxy on Si from the vapour, or its doping, pretreatment or contamination", "equation": "GeH₃CH₃(g) → GeH₂CH₃* + H*", "surface": "H-covered Si(001)-2×1: rows of dimers, eight to a cell. Each dangling bond bears H, except at the reacting site. The site is neighbouring atoms of two dimers in one row (Si and Si), which are bare. What it costs to uncover a site isn't counted. In the equation, * marks a group on the surface.", "molecules": ["methylgermane"], "series": [{"series": "dissociative adsorption, as the reaction changes (crystal: Si; face: (001)-2×1; cover of the other sites: H; at neighbouring atoms of two dimers in one row (bare Si and bare Si))", "what_changes": "the reaction", "here": "GeH₃CH₃(g) → GeH₂CH₃* + H*"}, {"series": "dissociative adsorption, as the cover of the other sites changes (reaction: GeH₃CH₃(g) → GeH₂CH₃* + H*; crystal: Si; face: (001)-2×1; at neighbouring atoms of two dimers in one row (bare Si and bare Si))", "what_changes": "the cover of the other sites", "here": "H"}, {"series": "dissociative adsorption, as the site changes (reaction: GeH₃CH₃(g) → GeH₂CH₃* + H*; crystal: Si; face: (001)-2×1; cover of the other sites: H)", "what_changes": "the site", "here": "at neighbouring atoms of two dimers in one row (bare Si and bare Si)"}], "method": {"slab": "The slab has 7 atomic layers, and was built at the bulk's r²SCAN+rVV10 lattice constants. Its lowest two layers are held, as is the underside's ending of H. The top's reconstruction and cover were chosen, and weren't tested against others. For this record DFT relaxed all but the 64 held atoms of the slab's 158 (Si₁₁₂H₄₆), in a periodic cell of 15.37 by 15.37 Å at 90° (2.36 nm²) that is 27.5 Å high.", "dft": "Plane-wave PAW DFT in our DFT code, with a cutoff of 510 eV (around which the plane waves fade out), the single k-point (0.25, 0.25), Gaussian smearing of 0.02 eV and a dipole correction. Each gas is one molecule in a box, at the same cutoff. Structures were converged on r²SCAN+rVV10's own forces, to 0.03 eV/Å unless a doubt says otherwise, by our optimiser, in which a learned potential only chooses the next point. Each energy is then a single point with a search for lower electronic states, magnetic ones included. The values in HSE06-D3(BJ), rev-vdW-DF2 and RPBE are such single points on r²SCAN+rVV10's structures, and not those methods' own minima or saddles. RPBE has no dispersion term, so can put a state that dispersion binds, as it does a large adsorbed molecule, far too high.", "search": "Paths were searched with the potential PET-MAD (PET-MAD-S 1.6, learned from r²SCAN without spin), with D3(BJ) added. From 2 choices of reacting atoms it relaxed 109 poses with the bonds half made, tried to climb from 15 of them to saddles, and drove the bonds from 10 other starts, and found 10 paths, repeats included. 3 of the lowest paths were then tried in DFT. The record gives one that runs downhill from the gas if there is one, and otherwise the lowest, preferring those without side reactions. Each saddle has a negative curvature in DFT, and was followed down on both sides. A lower path, or another reaction altogether, may exist. Any barrier between the gas and the path's start wasn't searched for in DFT.", "zero_point_terms": "They are harmonic, from the vibrations of 17 atoms at and around the reacting bonds, with all the others held. Each is for r²SCAN+rVV10's own states, and needn't suit a method whose value is between others."}, "known_errors": ["This sort of step missed our check against measurements. Against 3 measured activation energies of hydrides' and HCl's sticking on Si(001) and Ge(001), with zero-point terms added and the lowest of our mechanisms for each, r²SCAN+rVV10 was off by 0.33 eV on average (98% of their mean size), and too low in each. On the same structures the error was 0.26 eV (77%) in HSE06-D3(BJ), 0.21 eV (62%) in rev-vdW-DF2, 0.19 eV (57%) in RPBE. An apparent activation energy of sticking is only a rough measure of the saddle's energy from the gas.", "In 94 random steps of this kind, a second search with two to four times the tries found a path more than 0.1 eV lower, or one with no barrier, in 6, where barriers averaged 1.0 eV. Six slower ones hadn't ended, and neither search can find a mechanism that wasn't among its routes.", "On our structures, mostly of non-metals, VASP's single points repeated 133 of r²SCAN+rVV10's barriers to 0.008 eV on average (1% of their mean size), and 159 reaction energies to 0.012 eV (1%). A finer k-mesh moved such values by under 0.01 eV on average (under 1%), and by 0.17 eV at most.", "Energies are electronic ones, extrapolated to no smearing, with no zero-point, thermal or entropy terms and no spin–orbit coupling. They hold for this slab and coverage, and the slab's size wasn't varied for this case."], "reacting_bonds": {"site_and_mechanism": "GeH₂CH₃ goes to a surface Si atom and H to the other", "bonds_to_form": ["Ge159–Si15", "H164–Si11"], "bonds_to_break": ["Ge159–H164"]}, "outcome": "One saddle was found on the path.", "values": [{"quantity": "barrier", "definition": "The energy of the saddle less that of the path's start.", "eV": {"r²SCAN+rVV10": 0.07, "HSE06-D3(BJ)": 0.11, "rev-vdW-DF2": 0.07, "RPBE": 0.03}, "agreement": "The slab's 3 methods with dispersion span 0.04 eV.", "zero_point_term_to_add_eV": {"r²SCAN+rVV10": -0.03}}, {"quantity": "saddle's energy from the gas", "definition": "The energy of the saddle less that of the reactants apart. It's negative where the saddle lies below the gas's level.", "eV": {"r²SCAN+rVV10": -0.28, "HSE06-D3(BJ)": -0.37, "rev-vdW-DF2": -0.48, "RPBE": 0.02}, "agreement": "The slab's 3 methods with dispersion agree on the sign, and span 0.20 eV, or 71% of r²SCAN+rVV10's value.", "zero_point_term_to_add_eV": {"r²SCAN+rVV10": -0.03}}, {"quantity": "reverse barrier", "definition": "The energy of the saddle less that of the path's end.", "eV": {"r²SCAN+rVV10": 2.35, "HSE06-D3(BJ)": 2.39, "rev-vdW-DF2": 2.12, "RPBE": 2.12}, "agreement": "The slab's 3 methods with dispersion span 0.27 eV, or 11% of r²SCAN+rVV10's value.", "zero_point_term_to_add_eV": {"r²SCAN+rVV10": -0.07}}, {"quantity": "adsorption energy", "definition": "The energy of the path's start less that of the reactants apart. It's negative where the gas binds, before it reacts. Only places near the reacting sites were searched.", "eV": {"r²SCAN+rVV10": -0.35, "HSE06-D3(BJ)": -0.48, "rev-vdW-DF2": -0.55, "RPBE": 0.0}, "agreement": "The slab's 3 methods with dispersion agree on the sign, and span 0.20 eV, or 57% of r²SCAN+rVV10's value.", "zero_point_term_to_add_eV": {"r²SCAN+rVV10": 0.0}}, {"quantity": "reaction energy", "definition": "The energy of the path's end less that of the reactants apart. It's negative where the step releases energy. The product is the minimum in which this path ends, and may not be the lowest.", "eV": {"r²SCAN+rVV10": -2.63, "HSE06-D3(BJ)": -2.77, "rev-vdW-DF2": -2.6, "RPBE": -2.09}, "agreement": "The slab's 3 methods with dispersion agree on the sign, and span 0.17 eV, or 6% of r²SCAN+rVV10's value. RPBE, without dispersion, has the same sign as r²SCAN+rVV10.", "zero_point_term_to_add_eV": {"r²SCAN+rVV10": 0.05}}], "rate_constants": {"about": "log₁₀ of rates in s⁻¹ over one saddle at one site, by harmonic transition-state theory. Each takes its method's energies, and r²SCAN+rVV10's quantum vibrations of the atoms that the zero-point terms cover, with those under 50 cm⁻¹ raised to that. The spread is that of the methods with dispersion. It isn't the whole error, since tunnelling, other paths, anharmonic motion and the other atoms' entropy are left out. None is given where a barrier is too low for the theory, or from a molecule that the method binds by under 3kT. They haven't been checked against measurements, and aren't rates of growth or etching.", "tables": [{"of": "From the gas over the saddle. It's for a free site and an ideal gas at 1 Torr, and holds while adsorbed molecules mostly desorb again. None is given where they would mostly fill the site.", "rates": [{"celsius": 400, "log10_per_second": {"r²SCAN+rVV10": 3.5, "HSE06-D3(BJ)": 4.2, "rev-vdW-DF2": null, "RPBE": 1.3}}, {"celsius": 600, "log10_per_second": {"r²SCAN+rVV10": 3.2, "HSE06-D3(BJ)": 3.7, "rev-vdW-DF2": 4.4, "RPBE": 1.4}, "spread_in_decades": 1.2}, {"celsius": 800, "log10_per_second": {"r²SCAN+rVV10": 3.0, "HSE06-D3(BJ)": 3.5, "rev-vdW-DF2": 4.0, "RPBE": 1.6}, "spread_in_decades": 1.0}, {"celsius": 1000, "log10_per_second": {"r²SCAN+rVV10": 2.9, "HSE06-D3(BJ)": 3.3, "rev-vdW-DF2": 3.7, "RPBE": 1.7}, "spread_in_decades": 0.8}]}, {"of": "From the path's start over the saddle. The molecule can desorb instead, so this doesn't rank gases by how readily they react.", "rates": [{"celsius": 400, "log10_per_second": {"r²SCAN+rVV10": 11.5, "HSE06-D3(BJ)": 11.3, "rev-vdW-DF2": 11.6, "RPBE": null}, "spread_in_decades": 0.3}, {"celsius": 600, "log10_per_second": {"r²SCAN+rVV10": 11.6, "HSE06-D3(BJ)": 11.4, "rev-vdW-DF2": 11.7, "RPBE": null}, "spread_in_decades": 0.3}, {"celsius": 800, "log10_per_second": {"r²SCAN+rVV10": 11.7, "HSE06-D3(BJ)": 11.5, "rev-vdW-DF2": 11.7, "RPBE": null}, "spread_in_decades": 0.2}, {"celsius": 1000, "log10_per_second": {"r²SCAN+rVV10": 11.7, "HSE06-D3(BJ)": 11.6, "rev-vdW-DF2": 11.7, "RPBE": null}, "spread_in_decades": 0.1}]}, {"of": "Backwards from the path's end over the saddle.", "rates": [{"celsius": 400, "log10_per_second": {"r²SCAN+rVV10": -4.1, "HSE06-D3(BJ)": -4.5, "rev-vdW-DF2": -2.4, "RPBE": -2.4}, "spread_in_decades": 2.1}, {"celsius": 600, "log10_per_second": {"r²SCAN+rVV10": -0.2, "HSE06-D3(BJ)": -0.5, "rev-vdW-DF2": 1.1, "RPBE": 1.1}, "spread_in_decades": 1.6}, {"celsius": 800, "log10_per_second": {"r²SCAN+rVV10": 2.3, "HSE06-D3(BJ)": 2.1, "rev-vdW-DF2": 3.4, "RPBE": 3.4}, "spread_in_decades": 1.3}, {"celsius": 1000, "log10_per_second": {"r²SCAN+rVV10": 4.0, "HSE06-D3(BJ)": 3.8, "rev-vdW-DF2": 4.9, "RPBE": 4.9}, "spread_in_decades": 1.1}]}]}, "states": {"about": "All of these are r²SCAN+rVV10's, unless a key names another method. An atom's number is its place in the cell, and a bonded neighbour is any atom within about 1.3 times the sum of the covalent radii, which at a saddle can be a mere contact. Energies count from the surface before the step, with any arriving gas far away. An imaginary wavenumber is from DFT's curvature along a direction that the optimiser's model gave, so its size is a lower limit. Stiff vibrations are the harmonic ones above 1300 cm⁻¹, of the atoms around the reacting bonds alone. Bader's charges are left out where their basins were doubtful, and on a slab with covalent bonds between like atoms, where their signs can mislead. Löwdin's are on another scale, and are too positive by the electrons that their orbitals miss, as their mean shows. Atoms' moments are Hirshfeld's. A slab's gap and edges are those of the whole thin slab at its k-points, surface states and underside included, so they aren't the material's own. Those points omit Γ, so they can overstate even the slab's gap, and serve only to compare states. Where a molecule has no bound empty level, its LUMO is a state of its box. The dipole is the whole cell's, and is positive where its positive end is on top.", "in_order": [{"state": "the surface before the step", "is": "a minimum", "stiff_vibrations_per_cm": [2157, 2160], "bonded_neighbours_Å": {"Si11": "Si27 2.34, Si23 2.34, Si12 2.40", "Si15": "Si31 2.34, Si27 2.34, Si16 2.40"}, "loewdin_charges_e": {"Si11": 0.03, "Si15": 0.02, "mean of all atoms": 0.04}, "moments_muB": {"cell": 0.0, "Si15": -0.57, "Si11": 0.57}, "gap_eV": {"r²SCAN+rVV10": 1.24, "HSE06-D3(BJ)": 1.55}, "band_edges_from_the_vacuum_eV": {"r²SCAN+rVV10": {"highest_filled": -5.13, "lowest_empty": -3.89}, "HSE06-D3(BJ)": {"highest_filled": -5.3, "lowest_empty": -3.74}}, "dipole_e_Å": 0.19}, {"state": "the arriving gas", "is": "a molecule of GeCH₆", "lengths_Å": {"Ge159–H164": 1.53}, "stiff_vibrations_per_cm": [1464, 1466, 2139, 2143, 2143, 3051, 3137, 3138], "bonded_neighbours_Å": {"Ge159": "H165 1.53, H166 1.53, H164 1.53, C160 1.94", "H164": "Ge159 1.53"}, "loewdin_charges_e": {"Ge159": 0.56, "H164": -0.06, "mean of all atoms": 0.04}, "homo_lumo_gap_eV": {"r²SCAN+rVV10": 7.77, "HSE06-D3(BJ)": 7.98}}, {"state": "the path's start", "is": "a minimum", "energy_eV": -0.35, "lengths_Å": {"Ge159–Si15": 4.04, "H164–Si11": 1.72, "Ge159–H164": 1.64}, "bonded_neighbours_Å": {"Si11": "H164 1.72, Si27 2.33, Si23 2.34, Si12 2.40", "Si15": "Si27 2.38, Si31 2.39, Si16 2.44", "Ge159": "H165 1.52, H166 1.52, H164 1.64, C160 1.93", "H164": "Ge159 1.64, Si11 1.72"}, "loewdin_charges_e": {"Si11": 0.23, "Si15": -0.25, "Ge159": 0.69, "H164": -0.1, "mean of all atoms": 0.04}, "gap_eV": {"r²SCAN+rVV10": 1.0, "HSE06-D3(BJ)": 1.38}, "dipole_e_Å": 0.66}, {"state": "the saddle", "is": "a saddle", "energy_eV": -0.28, "lengths_Å": {"Ge159–Si15": 3.38, "H164–Si11": 1.7, "Ge159–H164": 1.72}, "angles_deg": {"H164–Ge159–Si15": 69, "Ge159–H164–Si11": 170}, "imaginary_wavenumber_per_cm": 51, "bonded_neighbours_Å": {"Si11": "H164 1.70, Si27 2.32, Si23 2.36, Si12 2.40", "Si15": "Si27 2.34, Si31 2.40, Si16 2.43", "Ge159": "H165 1.52, H166 1.54, H164 1.72, C160 1.94", "H164": "Si11 1.70, Ge159 1.72"}, "loewdin_charges_e": {"Si11": 0.19, "Si15": -0.17, "Ge159": 0.6, "H164": -0.09, "mean of all atoms": 0.04}, "gap_eV": {"r²SCAN+rVV10": 1.13, "HSE06-D3(BJ)": 1.46}, "dipole_e_Å": 0.47}, {"state": "the path's end", "is": "a minimum", "energy_eV": -2.63, "lengths_Å": {"Ge159–Si15": 2.38, "H164–Si11": 1.49, "Ge159–H164": 3.92}, "bonded_neighbours_Å": {"Si11": "H164 1.49, Si27 2.36, Si23 2.36, Si12 2.41", "Si15": "Si27 2.36, Si31 2.36, Si16 2.40, Ge159 2.38", "Ge159": "H165 1.53, H166 1.53, C160 1.95, Si15 2.38", "H164": "Si11 1.49"}, "loewdin_charges_e": {"Si11": 0.15, "Si15": 0.02, "Ge159": 0.43, "H164": -0.05, "mean of all atoms": 0.04}, "gap_eV": {"r²SCAN+rVV10": 1.98, "HSE06-D3(BJ)": 2.43}, "dipole_e_Å": 0.28}]}, "structures": {"about": "Positions in Å of the reacting groups and the atoms that hold them, with the vacuum along +z. The slab is periodic in its plane, so two bonded atoms may be printed a cell apart. The minima and saddles are r²SCAN+rVV10's.", "the path's start": "Si11 8.47 7.75 14.68; Si12 10.85 7.71 14.94; Si15 8.29 11.54 15.28; Si16 10.72 11.54 15.01; Si23 7.77 5.72 13.74; Si27 7.79 9.78 13.77; Si31 7.82 13.37 13.82; Ge159 7.63 8.41 17.76; C160 6.03 9.49 17.65; H161 6.32 10.54 17.57; H162 5.47 9.22 16.76; H163 5.41 9.31 18.53; H164 7.85 7.73 16.28; H165 8.94 9.14 18.02; H166 7.51 7.14 18.58", "the saddle": "Si11 8.46 7.78 14.76; Si12 10.85 7.71 14.95; Si15 8.32 11.43 15.17; Si16 10.74 11.51 15.00; Si23 7.77 5.75 13.80; Si27 7.81 9.72 13.66; Si31 7.80 13.36 13.84; Ge159 7.80 9.30 17.75; C160 6.07 10.15 17.91; H161 6.18 11.22 17.82; H162 5.42 9.80 17.11; H163 5.62 9.88 18.87; H164 8.01 8.44 16.27; H165 9.04 10.08 18.19; H166 7.81 7.96 18.50", "the path's end": "Si11 8.41 7.69 14.99; Si12 10.81 7.69 14.99; Si15 8.43 11.53 15.01; Si16 10.83 11.53 14.96; Si23 7.80 5.77 13.77; Si27 7.80 9.61 13.78; Si31 7.80 13.45 13.78; Ge159 7.97 11.47 17.34; C160 6.09 11.38 17.84; H161 5.57 12.27 17.49; H162 5.63 10.50 17.40; H163 6.00 11.32 18.93; H164 7.87 7.68 16.39; H165 8.62 12.71 17.97; H166 8.71 10.25 17.89"}, "run_times": ["relaxations with the learned potential PET-MAD and D3(BJ) (158 atoms): 51 s on 8 vCPUs (AMD EPYC).", "r²SCAN+rVV10 relaxation in our DFT code, with the learned potential PET-MAD choosing the steps, 8 runs (158 to 166 atoms): 43 to 307 s each on 16 vCPUs (AMD EPYC, Intel Xeon).", "r²SCAN+rVV10 single point in our DFT code, with a search for lower electronic states, 11 runs (158 to 166 atoms): 182 to 732 s each on 16 vCPUs (AMD EPYC, Intel Xeon).", "search for the step's paths with the learned potential PET-MAD and D3(BJ) (166 atoms): 1,500 s on 16 vCPUs (AMD EPYC).", "r²SCAN+rVV10 relaxation of a molecule in our DFT code, with the learned potential PET-MAD choosing the steps (8 atoms): 17 s on 8 vCPUs (AMD EPYC).", "r²SCAN+rVV10 single point of a molecule in our DFT code, with a search for lower electronic states (8 atoms): 17 s on 8 vCPUs (AMD EPYC).", "r²SCAN+rVV10 search for saddles and their ends in our DFT code, with the learned potential PET-MAD choosing the steps (166 atoms): 3,147 s on 16 vCPUs (AMD EPYC).", "rev-vdW-DF2 single point of a molecule in our DFT code, with a search for lower electronic states (8 atoms): 20 s on 8 vCPUs (AMD EPYC).", "RPBE single point of a molecule in our DFT code, with a search for lower electronic states (8 atoms): 12 s on 8 vCPUs (AMD EPYC).", "HSE06-D3(BJ) single point of a molecule in our DFT code, with a search for lower electronic states (8 atoms): 24 s on 8 vCPUs (AMD EPYC).", "rev-vdW-DF2 single point in our DFT code, with a search for lower electronic states (158 atoms): 150 s on 16 vCPUs (AMD EPYC).", "RPBE single point in our DFT code, with a search for lower electronic states (158 atoms): 111 s on 16 vCPUs (AMD EPYC).", "HSE06-D3(BJ) single point in our DFT code, with a search for lower electronic states (158 atoms): 21 s on one H200.", "rev-vdW-DF2 single points on 3 structures in our DFT code, with a search for lower electronic states (166 atoms): 626 s on 16 vCPUs (Intel Xeon).", "RPBE single points on 3 structures in our DFT code, with a search for lower electronic states (166 atoms): 215 s on 16 vCPUs (Intel Xeon).", "HSE06-D3(BJ) single points on 3 structures in our DFT code, with a search for lower electronic states (166 atoms): 79 s on one H100.", "r²SCAN+rVV10 force constants by finite differences in our DFT code, 4 runs (158 to 166 atoms): 1,321 to 3,028 s each on 16 vCPUs (AMD EPYC, Intel Xeon).", "r²SCAN+rVV10 force constants by finite differences in our DFT code (8 atoms): 147 s on 8 vCPUs (AMD EPYC)."]}